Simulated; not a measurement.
{"formula": "ScCoIrIn", "space_group": "F-43m", "property": "relaxed structure and formation energy", "method": {"name": "r²SCAN", "program": "dft", "known_error": "On magnetic metals in our tests, it missed measured formation enthalpies by 0.08 eV per atom and volumes by 2% on average. Its competing phases and elements may have used any of our builds. Put on one zero, their energies agreed within 0.13 meV per atom in nine of ten, but about one magnetic run in fifty ended in another state."}, "notes": ["A learned potential took the relaxation's first steps, and DFT finished it. No distortion of lower symmetry was looked for, except any that an order of spins or orbitals brings, so the crystal may be unstable against one.", "The values with spin–orbit coupling rest on a further run, with no atom moved and the spins started along c. All the others leave it out.", "The hull is built from a list of measured and predicted phases of these elements, in the same method. Most of those were relaxed by a learned potential and then loosely by DFT, which in a few left the potential's cell as it was.", "In our tests the cohesive energies of 22 transition metals missed by 0.4 eV per atom on average, and a compound carries its elements' errors in proportion.", "The states at the Fermi level are averaged over about 0.1 eV.", "Our list of phases has no other structure of this formula, so none was compared.", "r²SCAN puts the magnetic metals Cr, Fe and Co too low in energy beside many of their compounds, so one that has been made can seem unstable, most of all where that element is among its competing phases. In our tests, the formation energies of CoSb, Co₂P, Zr₂Co, HfCo₂, FeGe, FeSi and Cr₃Si lay about 0.1 to 0.2 eV per atom above measured ones, but those of Pt's alloys with Cr or Fe (CrPt₃, FePt, FePt₃ and Fe₃Pt) lay about as far below.", "r²SCAN can give a metal moments that are too large, or that the real one lacks, and can choose the wrong order."], "caution": "Some of these results are doubtful; see the notes after them.", "values": {"formation_energy_eV_per_atom": -0.501, "energy_above_hull_meV_per_atom": 85, "cohesive_energy_eV_per_atom": 5.07, "band_gap_eV": 0.0, "states_at_fermi_level_per_eV_per_atom": 0.35, "unenhanced_sommerfeld_coefficient_mJ_per_K2_per_mol_of_atoms": 0.82, "density_g_per_cm3": 10.59, "volume_Å3_per_atom": 16.11, "magnetic_order": "antiferromagnetic", "kind_of_order_is_decided_in_this_method": true, "net_moment_μB_per_formula_unit": 0.0, "formation_energy_with_spin_orbit_eV_per_atom": -0.492, "band_gap_with_spin_orbit_eV": 0.0, "states_at_fermi_level_with_spin_orbit_per_eV_per_atom": 0.36, "dimensions_of_bonding": 3, "is_polar": false, "nearest_neighbours_Å": {"Co–In": 2.76, "Sc–Co": 2.76, "Sc–Ir": 2.76}, "neighbours": {"Sc": "4 Co at 2.76 Å, 4 Ir at 2.76 Å and 6 In at 3.18 Å", "Co": "4 Sc at 2.76 Å, 4 In at 2.76 Å and 6 Ir at 3.18 Å", "Ir": "4 Sc at 2.76 Å, 4 In at 2.76 Å and 6 Co at 3.18 Å", "In": "4 Co at 2.76 Å, 4 Ir at 2.76 Å and 6 Sc at 3.18 Å"}, "lowest_mixture_of_other_formulas": [{"formula": "ScIr", "space_group": "Pm-3m", "share_of_atoms": 0.4, "formation_energy_eV_per_atom": -1.122, "structure_is_from": "the Materials Project"}, {"formula": "ScIrIn5", "space_group": "P4/mmm", "share_of_atoms": 0.35, "formation_energy_eV_per_atom": -0.392, "structure_is_from": "Alexandria"}, {"formula": "Co", "share_of_atoms": 0.25}], "energy_above_that_mixture_meV_per_atom": 85}, "structure": {"cell": {"a": 6.365}, "sites": [["Sc", "4a", 0, 0, 0], ["Co", "4c", 0.25, 0.25, 0.25], ["Ir", "4d", 0.75, 0.75, 0.75], ["In", "4b", 0.5, 0.5, 0.5]], "relaxed_in": "r²SCAN", "before_relaxation": {"source": "a calculated one from the Open Quantum Materials Database", "space_group": "F-43m", "cell": {"a": 6.346}, "sites": [["Sc", "4a", 0, 0, 0], ["Co", "4c", 0.25, 0.25, 0.25], ["Ir", "4d", 0.75, 0.75, 0.75], ["In", "4b", 0.5, 0.5, 0.5]]}}, "notes_on_the_results": {"notes": ["The formation energy is relative to hcp Sc (ferromagnetic in r²SCAN, unlike the real metal; the moments lower that metal by about 40 meV per Sc atom), ferromagnetic fcc Co (lower in r²SCAN than its usual form), fcc Ir and tetragonal In.", "In its magnetic order, a distortion strains the crystal by up to 1.1%, which is averaged out in the structure that is given."]}, "run_times": {"relaxation_and_ground_state": ["The learned potential PET-OMat, first guess at the structure, which DFT may not use (4 atoms): 10 s on 4 vCPUs (AMD EPYC).", "r²SCAN single point, 7 runs: from 7 s (4 atoms, 8×8×8 k-mesh, light settings) to 57 s (16 atoms, 128 k-points, spin-polarised, light settings) on 4 vCPUs (Intel Xeon), summing to 3.3 min.", "r²SCAN single point, 2 runs (spin-polarised): 26 s (8 atoms, 864 k-points) and 75 s (16 atoms, 392 k-points) on 16 vCPUs (Intel Xeon).", "r²SCAN relaxation (4 atoms, 9×9×9 k-mesh, spin-polarised, 5 steps): 23 s on 4 vCPUs (Intel Xeon).", "r²SCAN relaxation, 3 runs (spin-polarised): from 17 s (8 atoms, 256 k-points, 4 steps) to 36 s (16 atoms, 147 k-points, 5 steps) on 16 vCPUs (Intel Xeon), summing to 72 s.", "r²SCAN single point with band energies (16 atoms, 392 k-points, bands at 100 k-points, spin-polarised): 81 s on 16 vCPUs (Intel Xeon).", "r²SCAN single point with density of states (16 atoms, 75 k-points, 600-point k-mesh for the density of states, spin-polarised): 40 s on 16 vCPUs (Intel Xeon).", "r²SCAN+SOC single point with density of states (16 atoms, 75 k-points, 600-point k-mesh for the density of states): 1.9 min on 16 vCPUs (Intel Xeon).", "Together these used 2.1 vCPU-hours."]}}